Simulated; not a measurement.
{"formula": "CaFe3O(PO4)3", "space_group": "P2_1/m", "property": "Raman spectrum", "method": {"name": "harmonic modes at Γ, from force constants by displacements in r²SCAN+U, and Raman tensors by perturbation theory in PBEsol, with Placzek's formula for a powder's areas at 532 nm and 300 K, off resonance", "program": "The DFT code, with our own scripts for the modes, their symmetries and their areas", "known_error": "In our tests on 11 magnets with a gap, ten of them with a U, half of 62 measured Raman lines were met within 1.2%, and nine in ten within 3.8%."}, "notes": ["Strongest means of largest area. Widths aren't calculated, and a narrow line may stand taller.", "At third order the DFT code takes a magnet only in a GGA without a U, whose gap is usually far too narrow, and the response may then be several times too large. So the lines' areas, the permittivity and any longitudinal frequency are unsettled, and nothing that rests on them counts as a value.", "Only a few kinds of bond are examined in naming a mode's motion, so it may also stretch others.", "Scattering by magnons is left out.", "The remaining notes are on the crystal's structure and ground state.", "In our tests on oxides, the gap in r²SCAN with a U missed measured ones by 0.5 eV on average, and was about as often too wide as too narrow.", "r²SCAN+U can choose the wrong magnetic order, or give one to a crystal that really has none."], "caution": "Some of these results are doubtful; see the notes after them.", "values": {"lines_allowed_by_symmetry": 57, "strongest_line_cm-1": null, "strongest_line_percent_of_area": null, "strongest_line_efficiency_1e-9_per_cm_per_sr": null, "total_efficiency_1e-9_per_cm_per_sr": null, "lines": [{"frequency_cm-1": 61, "symmetry": "Bg", "area_percent_of_strongest": null, "kinetic_energy_and_motion": "O 94%; turns PO₄ groups"}, {"frequency_cm-1": 100, "symmetry": "Ag", "area_percent_of_strongest": null, "kinetic_energy_and_motion": "O 51%, Fe 31%"}, {"frequency_cm-1": 103, "symmetry": "Bg", "area_percent_of_strongest": null, "kinetic_energy_and_motion": "O 66%, Fe 22%"}, {"frequency_cm-1": 121, "symmetry": "Ag", "area_percent_of_strongest": null, "kinetic_energy_and_motion": "O 63%, Fe 21%"}, {"frequency_cm-1": 122, "symmetry": "Bg", "area_percent_of_strongest": null, "kinetic_energy_and_motion": "Ca 32%, O 32%, Fe 23%"}, {"frequency_cm-1": 137, "symmetry": "Ag", "area_percent_of_strongest": null, "kinetic_energy_and_motion": "O 32%, Ca 30%, Fe 23%"}, {"frequency_cm-1": 138, "symmetry": "Bg", "area_percent_of_strongest": null, "kinetic_energy_and_motion": "O 58%, P 20%, Fe 19%"}, {"frequency_cm-1": 143, "symmetry": "Ag", "area_percent_of_strongest": null, "kinetic_energy_and_motion": "O 50%, Ca 27%, P 16%"}, {"frequency_cm-1": 160, "symmetry": "Bg", "area_percent_of_strongest": null, "kinetic_energy_and_motion": "O 33%, Ca 30%, Fe 26%"}, {"frequency_cm-1": 161, "symmetry": "Ag", "area_percent_of_strongest": null, "kinetic_energy_and_motion": "O 46%, Fe 27%, P 19%"}, {"frequency_cm-1": 177, "symmetry": "Ag", "area_percent_of_strongest": null, "kinetic_energy_and_motion": "O 59%, P 16%, Fe 16%"}, {"frequency_cm-1": 193, "symmetry": "Ag", "area_percent_of_strongest": null, "kinetic_energy_and_motion": "O 59%, Ca 25%"}, {"frequency_cm-1": 196, "symmetry": "Bg", "area_percent_of_strongest": null, "kinetic_energy_and_motion": "O 86%; turns PO₄ groups"}, {"frequency_cm-1": 214, "symmetry": "Ag", "area_percent_of_strongest": null, "kinetic_energy_and_motion": "O 54%, Ca 34%"}, {"frequency_cm-1": 221, "symmetry": "Bg", "area_percent_of_strongest": null, "kinetic_energy_and_motion": "O 82%; turns PO₄ groups"}, {"frequency_cm-1": 226, "symmetry": "Ag", "area_percent_of_strongest": null, "kinetic_energy_and_motion": "Ca 44%, O 32%"}, {"frequency_cm-1": 236, "symmetry": "Bg", "area_percent_of_strongest": null, "kinetic_energy_and_motion": "O 77%, Fe 19%"}, {"frequency_cm-1": 238, "symmetry": "Ag", "area_percent_of_strongest": null, "kinetic_energy_and_motion": "Fe 44%, O 34%"}, {"frequency_cm-1": 257, "symmetry": "Bg", "area_percent_of_strongest": null, "kinetic_energy_and_motion": "O 75%"}, {"frequency_cm-1": 264, "symmetry": "Ag", "area_percent_of_strongest": null, "kinetic_energy_and_motion": "O 57%, Fe 28%"}, {"frequency_cm-1": 287, "symmetry": "Ag", "area_percent_of_strongest": null, "kinetic_energy_and_motion": "O 62%, Fe 25%"}, {"frequency_cm-1": 300, "symmetry": "Ag", "area_percent_of_strongest": null, "kinetic_energy_and_motion": "O 64%, P 18%, Fe 18%; shifts PO₄ groups"}, {"frequency_cm-1": 307, "symmetry": "Bg", "area_percent_of_strongest": null, "kinetic_energy_and_motion": "O 85%; turns PO₄ groups"}, {"frequency_cm-1": 317, "symmetry": "Ag", "area_percent_of_strongest": null, "kinetic_energy_and_motion": "O 63%, Fe 29%"}, {"frequency_cm-1": 333, "symmetry": "Ag", "area_percent_of_strongest": null, "kinetic_energy_and_motion": "O 54%, Fe 41%"}, {"frequency_cm-1": 342, "symmetry": "Bg", "area_percent_of_strongest": null, "kinetic_energy_and_motion": "O 80%, Fe 19%; stretches Fe–O"}, {"frequency_cm-1": 347, "symmetry": "Ag", "area_percent_of_strongest": null, "kinetic_energy_and_motion": "O 62%, Fe 30%; stretches Fe–O"}, {"frequency_cm-1": 377, "symmetry": "Bg", "area_percent_of_strongest": null, "kinetic_energy_and_motion": "O 72%, Fe 24%; stretches Fe–O"}, {"frequency_cm-1": 379, "symmetry": "Bg", "area_percent_of_strongest": null, "kinetic_energy_and_motion": "O 87%; bends PO₄ groups"}, {"frequency_cm-1": 394, "symmetry": "Bg", "area_percent_of_strongest": null, "kinetic_energy_and_motion": "O 90%; bends PO₄ groups"}, {"frequency_cm-1": 407, "symmetry": "Bg", "area_percent_of_strongest": null, "kinetic_energy_and_motion": "O 97%; bends PO₄ groups"}, {"frequency_cm-1": 441, "symmetry": "Ag", "area_percent_of_strongest": null, "kinetic_energy_and_motion": "O 94%; bends PO₄ groups"}, {"frequency_cm-1": 460, "symmetry": "Bg", "area_percent_of_strongest": null, "kinetic_energy_and_motion": "O 87%; stretches Fe–O"}, {"frequency_cm-1": 486, "symmetry": "Ag", "area_percent_of_strongest": null, "kinetic_energy_and_motion": "O 95%; bends PO₄ groups"}, {"frequency_cm-1": 505, "symmetry": "Ag", "area_percent_of_strongest": null, "kinetic_energy_and_motion": "O 91%; bends PO₄ groups"}, {"frequency_cm-1": 535, "symmetry": "Ag", "area_percent_of_strongest": null, "kinetic_energy_and_motion": "O 67%, P 29%; bends PO₄ groups"}, {"frequency_cm-1": 537, "symmetry": "Bg", "area_percent_of_strongest": null, "kinetic_energy_and_motion": "O 67%, P 28%; bends PO₄ groups"}, {"frequency_cm-1": 561, "symmetry": "Ag", "area_percent_of_strongest": null, "kinetic_energy_and_motion": "O 80%, P 18%; bends PO₄ groups"}, {"frequency_cm-1": 573, "symmetry": "Bg", "area_percent_of_strongest": null, "kinetic_energy_and_motion": "O 77%, P 19%; bends PO₄ groups"}, {"frequency_cm-1": 592, "symmetry": "Bg", "area_percent_of_strongest": null, "kinetic_energy_and_motion": "O 74%, P 25%; bends PO₄ groups"}, {"frequency_cm-1": 592, "symmetry": "Ag", "area_percent_of_strongest": null, "kinetic_energy_and_motion": "O 67%, P 27%; bends PO₄ groups"}, {"frequency_cm-1": 611, "symmetry": "Ag", "area_percent_of_strongest": null, "kinetic_energy_and_motion": "O 76%, P 20%; bends PO₄ groups"}, {"frequency_cm-1": 637, "symmetry": "Ag", "area_percent_of_strongest": null, "kinetic_energy_and_motion": "O 70%, P 25%; bends PO₄ groups"}, {"frequency_cm-1": 657, "symmetry": "Ag", "area_percent_of_strongest": null, "kinetic_energy_and_motion": "O 76%, P 17%; bends PO₄ groups"}, {"frequency_cm-1": 663, "symmetry": "Ag", "area_percent_of_strongest": null, "kinetic_energy_and_motion": "O 76%, P 22%; bends PO₄ groups"}, {"frequency_cm-1": 950, "symmetry": "Ag", "area_percent_of_strongest": null, "kinetic_energy_and_motion": "O 73%, P 26%; stretches P–O"}, {"frequency_cm-1": 980, "symmetry": "Ag", "area_percent_of_strongest": null, "kinetic_energy_and_motion": "O 94%; stretches P–O"}, {"frequency_cm-1": 984, "symmetry": "Bg", "area_percent_of_strongest": null, "kinetic_energy_and_motion": "O 61%, P 39%; stretches P–O antisymmetrically"}, {"frequency_cm-1": 997, "symmetry": "Ag", "area_percent_of_strongest": null, "kinetic_energy_and_motion": "O 80%, P 20%; stretches P–O"}, {"frequency_cm-1": 1018, "symmetry": "Ag", "area_percent_of_strongest": null, "kinetic_energy_and_motion": "O 71%, P 29%; stretches P–O antisymmetrically"}, {"frequency_cm-1": 1025, "symmetry": "Ag", "area_percent_of_strongest": null, "kinetic_energy_and_motion": "O 86%; stretches P–O"}, {"frequency_cm-1": 1038, "symmetry": "Bg", "area_percent_of_strongest": null, "kinetic_energy_and_motion": "O 60%, P 40%; stretches P–O antisymmetrically"}, {"frequency_cm-1": 1050, "symmetry": "Ag", "area_percent_of_strongest": null, "kinetic_energy_and_motion": "O 75%, P 25%; stretches P–O"}, {"frequency_cm-1": 1053, "symmetry": "Bg", "area_percent_of_strongest": null, "kinetic_energy_and_motion": "O 58%, P 41%; stretches P–O antisymmetrically"}, {"frequency_cm-1": 1084, "symmetry": "Ag", "area_percent_of_strongest": null, "kinetic_energy_and_motion": "O 62%, P 38%; stretches P–O antisymmetrically"}, {"frequency_cm-1": 1103, "symmetry": "Ag", "area_percent_of_strongest": null, "kinetic_energy_and_motion": "O 62%, P 38%; stretches P–O antisymmetrically"}, {"frequency_cm-1": 1168, "symmetry": "Ag", "area_percent_of_strongest": null, "kinetic_energy_and_motion": "O 63%, P 37%; stretches P–O antisymmetrically"}], "optical_modes_by_where_symmetry_allows_them": {"Raman": "35Ag + 22Bg", "infrared": "24Au + 36Bu"}, "mean_electronic_permittivity_in_PBEsol": null}, "structure": {"cell": {"a": 7.563, "b": 6.343, "c": 10.166, "beta": 99.98}, "sites": [["Ca", "2e", 0.3407, 0.25, 0.8043], ["Fe", "2a", 0, 0, 0], ["Fe", "2e", 0.3504, 0.25, 0.2016], ["Fe", "2e", 0.7862, 0.25, 0.436], ["P", "2e", 0.217, 0.25, 0.4895], ["P", "2e", 0.6824, 0.25, 0.1124], ["P", "2e", 0.7359, 0.25, 0.7613], ["O", "2e", 0.0257, 0.25, 0.4085], ["O", "2e", 0.1236, 0.25, 0.093], ["O", "2e", 0.3502, 0.25, 0.3938], ["O", "2e", 0.4928, 0.25, 0.0306], ["O", "2e", 0.6387, 0.25, 0.2562], ["O", "2e", 0.7874, 0.25, 0.6238], ["O", "2e", 0.9132, 0.25, 0.8669], ["O", "4f", 0.211, 0.549, 0.9055], ["O", "4f", 0.2479, 0.0606, 0.5865], ["O", "4f", 0.3797, 0.5616, 0.213]], "relaxed_in": "r²SCAN+U (U = 2.5 eV on Fe)", "starting_structure": "a measured one from the Crystallography Open Database"}, "ground_state": {"method": "r²SCAN+U", "program": "dft", "energy_above_hull_meV_per_atom": 0, "magnetic_order": "ferrimagnetic", "kind_of_order_is_decided_in_this_method": false}, "notes_on_the_results": {"notes": ["By the unsettled areas, the line of largest area, at 1103 cm⁻¹ and of symmetry Ag, has an efficiency of 6108 × 10⁻⁹ per cm and steradian, and 19% of the area of all the lines. Together, they have 32342 × 10⁻⁹ per cm and steradian.", "In the vibration at 1103 cm⁻¹, with the largest move of an atom taken as 0.1 Å, the first-order changes of length include −0.11 to +0.17 Å for P–O (1.52 to 1.57 Å long, and changing most at 1.53), −0.06 to +0.05 Å for Fe–O (1.87 to 2.20 Å long, and changing most at 1.91) and −0.08 to +0.01 Å for Ca–O (2.39 to 2.51 Å long, and changing most at 2.39).", "For the three strongest lines by the unsettled areas, the sites with at least 15% of the kinetic energy are: P2 (30%), O4 (20%) and O8 (15%) in the Ag line at 1103 cm⁻¹; O10 (48%) and O4 (18%) in the Ag line at 1050 cm⁻¹; O2 (21%) in the Ag line at 657 cm⁻¹. An element's sites are numbered in the structure's order.", "With a least direct gap of only 0.59 eV in PBEsol, the Raman strengths are rough, and in our test a gap of 1.2 eV gave ZnO the wrong strongest line. They grow fast as a gap narrows, so any error in the gap shows in them, and a laser of 2.33 eV that is near the real gap, or above it, gives other strengths, by resonance.", "A separate calculation of its harmonic spectrum, by frozen waves, found no imaginary mode at its own wavevectors.", "The remaining notes are on the crystal's structure and ground state.", "The magnetic order is undecided, since the lowest states are too close to rank with confidence."]}, "run_times": {"this_property": ["r²SCAN+U finite-difference Γ-point phonons with their ground state (40 atoms, 36 k-points, spin-polarised): 27 min on 16 vCPUs (AMD EPYC).", "PBEsol single point (40 atoms, 18 k-points, spin-polarised): 58 s on 4 vCPUs (Intel Xeon).", "PBEsol single point (40 atoms, 80 k-points, spin-polarised): 64 s on 16 vCPUs (Intel Xeon).", "PBEsol DFPT Raman tensors and χ⁽²⁾ with their ground state (40 atoms, 36 k-points, 288-point k-mesh for the field's response in a reduced basis, spin-polarised): 3.3 h on 32 vCPUs (Intel Xeon).", "PBEsol single point with band energies, 3 runs (40 atoms, 80 k-points, spin-polarised): from 54 s (bands at 15 k-points) to 1.7 min (bands at 100 k-points) on 16 vCPUs (Intel Xeon), summing to 3.6 min.", "Together these used 114 vCPU-hours."]}}